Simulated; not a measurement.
{"formula": "SrLaReN4", "space_group": "P2_1/m", "property": "electric field gradients and quadrupole couplings", "method": {"name": "r²SCAN", "program": "dft", "known_error": "In our tests on 74 crystals, 83 quadrupole couplings of various elements lay typically 10% from the measured ones, and within 25% four times in five, though small ones can be far off."}, "notes": ["The gradients are for atoms at rest. Vzz is the tensor's principal value of largest size. A coupling is the size of eQVzz/h, for the isotope's tabulated quadrupole moment Q (Stone, IAEA, INDC(NDS)-0833, 2021). A site's number counts its element's sites in the structure's order. The gradients are calculated with harder PAW data than usual, which can change the gradients at elements other than Re by about a tenth.", "Spin–orbit coupling is left out, which can move the gradients at and beside Re. In our tests it moved some heavy elements' by next to nothing, and Bi's in Bi₂Se₃ by over half.", "The remaining notes are on the crystal's structure and ground state.", "The gap in r²SCAN is typically 20 to 30% too narrow, by our tests."], "caution": "Some of these results are doubtful; see the notes after them.", "values": {"sites": {"Sr": {"Vzz_1e21_V_per_m2": -6.03, "asymmetry": 0.06, "isotope": "87Sr", "quadrupole_coupling_size_MHz": 44.5, "highest_NQR_line_MHz": 7.41}, "La": {"Vzz_1e21_V_per_m2": -12.6, "asymmetry": 0.99, "isotope": "139La", "quadrupole_coupling_size_MHz": 62.7, "highest_NQR_line_MHz": 12.0}, "Re": {"Vzz_1e21_V_per_m2": -15.8, "asymmetry": 0.04, "Vzz_axis": "at 83° to its shortest bond (to N)", "isotope": "187Re", "quadrupole_coupling_size_MHz": 742, "highest_NQR_line_MHz": 223}, "N1": {"Vzz_1e21_V_per_m2": -1.63, "asymmetry": 0.39, "isotope": "14N", "quadrupole_coupling_size_MHz": 0.808, "highest_NQR_line_MHz": 0.685}, "N2": {"Vzz_1e21_V_per_m2": -1.33, "asymmetry": 0.63, "isotope": "14N", "quadrupole_coupling_size_MHz": 0.657, "highest_NQR_line_MHz": 0.596}, "N3": {"Vzz_1e21_V_per_m2": -1.3, "asymmetry": 0.81, "isotope": "14N", "quadrupole_coupling_size_MHz": 0.645, "highest_NQR_line_MHz": 0.614}}}, "structure": {"cell": {"a": 6.115, "b": 5.893, "c": 7.146, "beta": 107.37}, "sites": [["Sr", "2e", 0.2105, 0.25, 0.4273], ["La", "2e", 0.2886, 0.25, 0.9527], ["Re", "2e", 0.744, 0.25, 0.8058], ["N", "2e", 0.9204, 0.25, 0.0571], ["N", "2e", 0.9388, 0.25, 0.6576], ["N", "4f", 0.4469, 0.5069, 0.2341]], "relaxed_in": "r²SCAN", "starting_structure": "a calculated one from the Alexandria database"}, "ground_state": {"method": "r²SCAN", "program": "dft", "energy_above_hull_meV_per_atom": 0, "magnetic_order": "none"}, "notes_on_the_results": {"notes": ["By Löwdin's projections, Re's d orbitals hold 5.08 electrons, and dxy + dx²−y² − (dxz + dyz)/2 − dz² is −0.01, with z along the axis of Vzz. These counts move charge from anions to cations, so they compare only between sites with like neighbours, and to about 0.03 electron. A positive imbalance makes Vzz more positive, but uneven p orbitals, which aren't counted, often outweigh it.", "Where the asymmetry is near 1, Vzz's sign and axis say little."]}, "run_times": {"this_property": ["r²SCAN single point with electric field gradients (14 atoms, 160 k-points, 800 eV cutoff): 67 s on 4 vCPUs (Intel Xeon).", "r²SCAN single point (14 atoms, 160 k-points): 40 s on 4 vCPUs (Intel Xeon).", "Together these used 7.1 vCPU-minutes."]}}